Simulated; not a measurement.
{"formula": "GdBi2O4Cl", "space_group": "P4/mmm", "property": "lattice thermal conductivity", "of": {"temperature_K": 300}, "method": {"name": "the phonons' Boltzmann equation with three-phonon, four-phonon and isotope scattering but none by spins, and wave-like tunnelling between branches, on forces from r²SCAN", "program": "The DFT code, phono3py 4.13 and FourPhonon 1.3, with our own scripts for the force constants", "known_error": "In our test of r²SCAN near 300 K on 44 crystals that are bonded in three dimensions, it lay typically 13% above single crystals' measured values and 50% above polycrystals', and one in ten was off by a factor of 2. None of those was a metal or a magnet, or held hydrogen."}, "notes": ["The conductivity is a mean over directions, for the perfect lattice as it is at 0 K, whether or not that survives to this temperature.", "The force constants were fitted to the forces in 48 randomly displaced supercells, with Born charges found by perturbation theory with PBEsol, on the crystal as relaxed in that.", "The forces are those of the antiferromagnetic state that was calculated, at 0 K. Heat that the spins carry is left out, and so is their scattering of phonons. That scattering would lower the lattice's part, above all where the spins are disordered. In our test at 300 K, MnF₂, MnO and MnTe, and NiO and Fe₂O₃ with a U, came out at 0.7 to 1.4 times their measured conductivities, but Cr₂O₃ at 3.4 times.", "The strongest bonds set the cubic forces' share, which says little of a loosely held atom.", "The carriers' medians are weighted by the heat that each mode carries, and that of the free path needn't be the product of the other two. These medians follow whichever modes still carry the heat, so more scattering can raise them.", "The carriers' speed along a direction is only its part that way, and the figures that name no direction are of the mean.", "Branches are counted from the lowest at each wavevector.", "The phonons' mesh has 1,575 wavevectors, and a listed mode's share of the heat is that of all its equivalent wavevectors together. The modes nearest Γ also stand for the longer waves that the mesh misses, so their shares, and those of the lowest frequencies, depend on the mesh.", "Tunnelling between branches is in the conductivity, and is left out of the shares of the heat and of the medians.", "The heat capacity and the diffusivity too are the vibrations' alone.", "Wavevectors q are in the reciprocal axes of the conventional cell.", "The vibrations are calculated without spin–orbit coupling, which can shift them with such heavy atoms.", "The remaining notes are on the crystal's structure and ground state.", "The gap in r²SCAN is typically 20 to 30% too narrow, by our tests.", "With spin–orbit coupling a gap in r²SCAN is usually too narrow, so it needn't be nearer the real one than the gap without.", "r²SCAN can choose the wrong magnetic order, or give one to a crystal that really has none."], "caution": "Some of these results are doubtful; see the notes after them.", "structure": {"cell": {"a": 3.885, "c": 9.02}, "sites": [["Gd", "1a", 0, 0, 0], ["Bi", "2h", 0.5, 0.5, 0.2787], ["O", "4i", 0, 0.5, 0.157], ["Cl", "1b", 0, 0, 0.5]], "relaxed_in": "r²SCAN", "starting_structure": "a measured one from the Crystallography Open Database"}, "values": {"conductivity_W_per_m_K": 6.1, "conductivity_by_axis_W_per_m_K": {"a": 8.7, "b": 8.7, "c": 1.0}, "isotopically_pure_conductivity_W_per_m_K": 6.1, "conductivity_in_100_nm_grains_W_per_m_K": 4.7, "conductivity_by_axis_within_one_100_nm_grain_W_per_m_K": {"a": 6.6, "b": 6.6, "c": 0.79}, "frequency_below_which_heat_is_carried_in_100_nm_grains_cm-1": {"50%": 72, "90%": 324}, "percent_of_heat_by_the_lowest_three_branches_in_100_nm_grains": 58, "lattice_thermal_diffusivity_mm2_per_s": 2.9, "isochoric_heat_capacity_MJ_per_m3_K": 2.09, "heat_carriers": {"median_free_path_nm": 24, "median_speed_km_per_s": 2.1, "median_lifetime_ps": 12, "percent_of_heat_capacity_that_carries_half_the_heat": 3.3}, "heat_carriers_along_the_best_direction": {"median_speed_km_per_s": 1.9, "median_lifetime_ps": 11, "percent_of_heat_capacity_that_carries_half_the_heat": 2.3}, "heat_carriers_along_the_worst_direction": {"median_speed_km_per_s": 0.83, "median_lifetime_ps": 22, "percent_of_heat_capacity_that_carries_half_the_heat": 0.51}, "frequency_below_which_heat_is_carried_cm-1": {"50%": 60, "90%": 303}, "percent_of_heat_by_frequency_cm-1": {"0 to 50": 38, "50 to 100": 39, "100 to 150": 7, "150 to 200": 2, "200 to 250": 1, "250 to 300": 3, "300 to 350": 5, "over 350": 5}, "percent_of_heat_by_branch": {"1": 20, "2": 26, "3": 20, "4": 7, "5": 5, "6": 1, "7 to 24": 21}, "modes_that_carry_the_most_heat": [{"branch": 2, "at": "q = (1/15, 0, 0)", "equivalent_wavevectors": 4, "frequency_cm-1": 18, "speed_km_per_s": 3.0, "lifetime_ps": 110, "percent_of_heat": 2.6}, {"branch": 3, "at": "q = (1/15, 1/15, 1/7)", "equivalent_wavevectors": 8, "frequency_cm-1": 41, "speed_km_per_s": 4.3, "lifetime_ps": 24, "percent_of_heat": 1.7}, {"branch": 3, "at": "q = (1/15, 0, 0)", "equivalent_wavevectors": 4, "frequency_cm-1": 26, "speed_km_per_s": 4.5, "lifetime_ps": 32, "percent_of_heat": 1.6}, {"branch": 3, "at": "q = (1/15, 1/15, 0)", "equivalent_wavevectors": 4, "frequency_cm-1": 41, "speed_km_per_s": 4.7, "lifetime_ps": 33, "percent_of_heat": 1.6}, {"branch": 2, "at": "q = (1/15, 0, 1/7)", "equivalent_wavevectors": 8, "frequency_cm-1": 20, "speed_km_per_s": 2.8, "lifetime_ps": 46, "percent_of_heat": 1.5}, {"branch": 2, "at": "q = (2/15, 1/15, 1/7)", "equivalent_wavevectors": 16, "frequency_cm-1": 32, "speed_km_per_s": 2.7, "lifetime_ps": 32, "percent_of_heat": 1.4}, {"branch": 3, "at": "q = (1/15, 0, 1/7)", "equivalent_wavevectors": 8, "frequency_cm-1": 28, "speed_km_per_s": 3.9, "lifetime_ps": 20, "percent_of_heat": 1.3}, {"branch": 3, "at": "q = (2/15, 1/15, 1/7)", "equivalent_wavevectors": 16, "frequency_cm-1": 58, "speed_km_per_s": 3.5, "lifetime_ps": 14, "percent_of_heat": 1.1}], "heat_capacity_weighted_anharmonic_linewidth_percent_of_frequency": 2.9, "cubic_forces_at_classical_thermal_displacements_percent_of_harmonic": 15, "four_phonon_percent_of_heat_carrying_phonons_scattering": 9, "tunnelling_percent_of_conductivity": 4}, "ground_state": {"method": "r²SCAN", "program": "dft", "energy_above_hull_meV_per_atom": 0, "magnetic_order": "antiferromagnetic"}, "notes_on_the_results": {"notes": ["The conductivity would be 13% higher without four-phonon scattering, and unchanged in the relaxation-time approximation.", "Our own correction for the longest sound waves, which phono3py's mesh samples poorly, gives 5% of the conductivity.", "The grains' walls are taken to scatter every phonon. The conductivity in grains includes 0.23 W/(m K) of tunnelling, which was calculated again with the walls' scattering added to the modes' widths. The values by axis within one grain include tunnelling.", "Tunnelling isn't calculated again for the mean values without four-phonon scattering and with one isotope of each element, but is held at 0.23 W/(m K).", "By the fitted force constants, the lowest optical mode at Γ is 56 cm⁻¹, moving the atoms mostly perpendicular to c, with 96% of its kinetic energy on Bi; and the lowest mode of the waves that double the cell, at Z, is 21 cm⁻¹, moving the atoms mostly perpendicular to c, with 70% of its kinetic energy on Bi and 22% on Gd. Under 40 cm⁻¹ the fit can be off by tens of cm⁻¹, and can hide a weak instability. A mode can be low because its atoms are heavy, so these shares needn't show which atom is held most loosely.", "A separate calculation of its harmonic spectrum, by frozen waves, found no imaginary mode at its own wavevectors."]}, "run_times": {"this_property": ["Drawing of randomly displaced supercells: 2 s on 4 vCPUs (AMD EPYC).", "r²SCAN single point, 52 runs (spin-polarised): from 26 s (64 atoms, 6 k-points) to 1.7 min (80 atoms, 12 k-points) on 16 vCPUs (AMD EPYC), summing to 41 min.", "PBEsol single point (16 atoms, 36 k-points, spin-polarised): 10 s on 4 vCPUs (AMD EPYC).", "PBEsol relaxation (16 atoms, 36 k-points, spin-polarised, 6 steps): 17 s on 4 vCPUs (AMD EPYC).", "PBEsol relaxation (16 atoms, 147 k-points, spin-polarised, 2 steps): 9 s on 16 vCPUs (AMD EPYC).", "PBEsol single point with band energies (16 atoms, 147 k-points, bands at 49 k-points, spin-polarised): 18 s on 16 vCPUs (AMD EPYC).", "PBEsol single point with band energies (16 atoms, 147 k-points, bands at 4 k-points, spin-polarised): 17 s on 4 vCPUs (AMD EPYC).", "PBEsol DFPT permittivity and Born charges with their ground state (16 atoms, 100 k-points, 240-point k-mesh for the field's response in a reduced basis, spin-polarised): 4.2 min on 16 vCPUs (AMD EPYC).", "phono3py and FourPhonon, phonon Boltzmann transport with three-phonon scattering and randomly sampled four-phonon processes, after a fit of force constants to given forces (8 atoms, 1,575 three-phonon q-points): 3.7 min on 16 vCPUs (AMD EPYC).", "Together these used 13 vCPU-hours."]}}